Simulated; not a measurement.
{"material": "amorphous In₀.₅Y₀.₅O₁.₂₉N₀.₁₄ on GaN", "family": "amorphous insulators on GaN and silicon carbide", "design": {"channel": "GaN", "host": "In", "guest": "Y", "share": 0.5, "nitrogen": 0.1}, "what": "one periodic stack of amorphous In₀.₅Y₀.₅O₁.₂₉N₀.₁₄ and GaN(0001), with two interfaces", "formula": "Ga120In24Y24H18N128O69", "method": "Quenched from the melt with the learned potential PET-MAD, and partly relaxed in r²SCAN with the channel's inner planes held. The barriers use this stack's line-up, HSE06 edges for the channel, and dielectric-dependent PBE0 edges for the vibrating glass. The channel is two mirrored halves, whose backs are capped with hydrogen and face each other across a gap.", "check_against_measurements": {"summary": "Barriers for holes were compared with 18 photoemission values from three groups, mostly of simple oxides on GaN. A change of insulator within one group's values was 0.63 eV off, against 1.03 eV for predicting no change, but among the metal oxides alone it was hardly better than predicting no change. Barriers for electrons failed the same check (1.6 eV off, no better than no change), and oxynitrides, the interface's own dipole and the other properties are unchecked.", "properties": {"barrier for holes": {"bar": "missed, with an error in a change of 0.63 eV, where 0.5 was allowed and predicting no change gives 1.03", "least_change_taken_as_resolved": "0.65 eV"}}, "failed": {"barrier for electrons": "an error in a change of 1.63 eV, against a bar of 0.50 and 1.60 for predicting no change"}}, "known_limit": "Against 12 measured cases on GaN and SiC, ten of this method's conduction edges were within about 0.8 eV, as often high as low. MgO's was about 3 eV too low, and that of an oxide of Al and Ti 1.5 eV too high. So a change in the barrier for electrons between insulators was no better than predicting none.", "caveats": ["By our own rule, a cell is partly crystallised if its cations' strongest Bragg peak is over half a perfect crystal's. Glassy ones have 0.15 to 0.4 of it, and some lie between.", "The hybrid's gaps of these glasses can miss those of real films by about 2 eV either way. Silica's is 9.9 eV against a measured 8.9 (Afanas'ev and Stesmans, 2000), and MgO's barriers on GaN are 2.3 eV for holes and 0.1 for electrons, against a measured 1.2 and 2.8 (Supardan and colleagues, 2019)."], "quench_ps": 13.8, "partly_crystallised": false, "strongest_bragg_peak_of_the_cations": 0.356, "barriers_ev": {"electrons": -0.38, "holes": 0.645}, "r2scan_gap_at_one_k_point_ev": 1.446, "largest_force_left_ev_angstrom": 0.064, "structure_from_learned_potential": {"lattice_angstrom": [[9.567, 5.524, 0.0], [-9.567, 5.524, 0.0], [0.0, 0.0, 48.279]], "sites_fractional": [["Ga", 0.9998, 0.4997, 0.5832], ["Ga", 0.1638, 0.832, 0.5834], ["Ga", 0.9966, 0.9974, 0.5805], ["Ga", 0.1675, 0.3318, 0.5814], ["Ga", 0.3345, 0.6589, 0.5801], ["Ga", 0.335, 0.1665, 0.5819], ["Ga", 0.4993, 0.4932, 0.5819], ["Ga", 0.6618, 0.8311, 0.5729], ["Ga", 0.4949, 0.9969, 0.5809], ["Ga", 0.666, 0.3263, 0.582], ["Ga", 0.8304, 0.6666, 0.5826], ["Ga", 0.8292, 0.1642, 0.5816], ["N", 0.1674, 0.6657, 0.5691], ["N", 0.3282, 0.9968, 0.5681], ["N", 0.1652, 0.1643, 0.5682], ["N", 0.3344, 0.4934, 0.5671], ["N", 0.4958, 0.8306, 0.5663], ["N", 0.5019, 0.3304, 0.5676], ["N", 0.6634, 0.6635, 0.5679], ["N", 0.8303, 0.9984, 0.5671], ["N", 0.6638, 0.1603, 0.5671], ["N", 0.8322, 0.4997, 0.5694], ["N", 0.9979, 0.8303, 0.5682], ["N", 0.9987, 0.3319, 0.5688], ["Ga", 0.166, 0.6668, 0.5283], ["Ga", 0.3319, 0.9994, 0.5279], ["Ga", 0.1673, 0.1669, 0.5278], ["Ga", 0.3336, 0.4987, 0.5272], ["Ga", 0.4976, 0.8333, 0.526], ["Ga", 0.5003, 0.3324, 0.5277], ["Ga", 0.6664, 0.6639, 0.5268], ["Ga", 0.835, 0.0021, 0.5264], ["Ga", 0.6663, 0.1661, 0.5274], ["Ga", 0.8333, 0.4996, 0.5284], ["Ga", 0.0003, 0.8326, 0.5279], ["Ga", 0.0002, 0.3339, 0.5281], ["N", 0.0, 0.5, 0.5141], ["N", 0.1667, 0.8333, 0.5141], ["N", 0.0, 0.0, 0.5141], ["N", 0.1667, 0.3333, 0.5141], ["N", 0.3333, 0.6667, 0.5141], ["N", 0.3333, 0.1667, 0.5141], ["N", 0.5, 0.5, 0.5141], ["N", 0.6667, 0.8333, 0.5141], ["N", 0.5, 0.0, 0.5141], ["N", 0.6667, 0.3333, 0.5141], ["N", 0.8333, 0.6667, 0.5141], ["N", 0.8333, 0.1667, 0.5141], ["Ga", 0.0, 0.5, 0.4736], ["Ga", 0.1667, 0.8333, 0.4736], ["Ga", 0.0, 0.0, 0.4736], ["Ga", 0.1667, 0.3333, 0.4736], ["Ga", 0.3333, 0.6667, 0.4736], ["Ga", 0.3333, 0.1667, 0.4736], ["Ga", 0.5, 0.5, 0.4736], ["Ga", 0.6667, 0.8333, 0.4736], ["Ga", 0.5, 0.0, 0.4736], ["Ga", 0.6667, 0.3333, 0.4736], ["Ga", 0.8333, 0.6667, 0.4736], ["Ga", 0.8333, 0.1667, 0.4736], ["N", 0.1667, 0.6667, 0.4603], ["N", 0.3333, 1.0, 0.4603], ["N", 0.1667, 0.1667, 0.4603], ["N", 0.3333, 0.5, 0.4603], ["N", 0.5, 0.8333, 0.4603], ["N", 0.5, 0.3333, 0.4603], ["N", 0.6667, 0.6667, 0.4603], ["N", 0.8333, 1.0, 0.4603], ["N", 0.6667, 0.1667, 0.4603], ["N", 0.8333, 0.5, 0.4603], ["N", 0.0, 0.8333, 0.4603], ["N", 1.0, 0.3333, 0.4603], ["Ga", 0.1667, 0.6667, 0.4198], ["Ga", 0.3333, 1.0, 0.4198], ["Ga", 0.1667, 0.1667, 0.4198], ["Ga", 0.3333, 0.5, 0.4198], ["Ga", 0.5, 0.8333, 0.4198], ["Ga", 0.5, 0.3333, 0.4198], ["Ga", 0.6667, 0.6667, 0.4198], ["Ga", 0.8333, 1.0, 0.4198], ["Ga", 0.6667, 0.1667, 0.4198], ["Ga", 0.8333, 0.5, 0.4198], ["Ga", 0.0, 0.8333, 0.4198], ["Ga", 1.0, 0.3333, 0.4198], ["N", 0.0, 0.5, 0.4065], ["N", 0.1667, 0.8333, 0.4065], ["N", 0.0, 0.0, 0.4065], ["N", 0.1667, 0.3333, 0.4065], ["N", 0.3333, 0.6667, 0.4065], ["N", 0.3333, 0.1667, 0.4065], ["N", 0.5, 0.5, 0.4065], ["N", 0.6667, 0.8333, 0.4065], ["N", 0.5, 0.0, 0.4065], ["N", 0.6667, 0.3333, 0.4065], ["N", 0.8333, 0.6667, 0.4065], ["N", 0.8333, 0.1667, 0.4065], ["Ga", 0.0, 0.5, 0.366], ["Ga", 0.1667, 0.8333, 0.366], ["Ga", 0.0, 0.0, 0.366], ["Ga", 0.1667, 0.3333, 0.366], ["Ga", 0.3333, 0.6667, 0.366], ["Ga", 0.3333, 0.1667, 0.366], ["Ga", 0.5, 0.5, 0.366], ["Ga", 0.6667, 0.8333, 0.366], ["Ga", 0.5, 0.0, 0.366], ["Ga", 0.6667, 0.3333, 0.366], ["Ga", 0.8333, 0.6667, 0.366], ["Ga", 0.8333, 0.1667, 0.366], ["N", 0.1667, 0.6667, 0.3527], ["N", 0.3333, 1.0, 0.3527], ["N", 0.1667, 0.1667, 0.3527], ["N", 0.3333, 0.5, 0.3527], ["N", 0.5, 0.8333, 0.3527], ["N", 0.5, 0.3333, 0.3527], ["N", 0.6667, 0.6667, 0.3527], ["N", 0.8333, 1.0, 0.3527], ["N", 0.6667, 0.1667, 0.3527], ["N", 0.8333, 0.5, 0.3527], ["N", 0.0, 0.8333, 0.3527], ["N", 1.0, 0.3333, 0.3527], ["H", 0.3333, 1.0, 0.3316], ["H", 0.1667, 0.1667, 0.3316], ["H", 0.3333, 0.5, 0.3316], ["H", 0.5, 0.8333, 0.3316], ["H", 0.6667, 0.6667, 0.3316], ["H", 0.6667, 0.1667, 0.3316], ["H", 0.8333, 0.5, 0.3316], ["H", 0.0, 0.8333, 0.3316], ["H", 1.0, 0.3333, 0.3316], ["Ga", 0.9998, 0.502, 0.9977], ["Ga", 0.1694, 0.8323, 0.999], ["Ga", 0.9986, 0.996, 0.9987], ["Ga", 0.1694, 0.3328, 0.9995], ["Ga", 0.3343, 0.664, 0.0007], ["Ga", 0.3342, 0.1646, 0.9998], ["Ga", 0.4982, 0.4966, 0.0017], ["Ga", 0.663, 0.831, 0.0006], ["Ga", 0.5025, 0.9996, 0.999], ["Ga", 0.6666, 0.3325, 0.9976], ["Ga", 0.8355, 0.6681, 0.9978], ["Ga", 0.836, 0.1685, 0.0076], ["N", 0.1658, 0.6644, 0.0128], ["N", 0.3359, 0.9991, 0.0127], ["N", 0.1651, 0.1624, 0.013], ["N", 0.3325, 0.4981, 0.0145], ["N", 0.4993, 0.8335, 0.0138], ["N", 0.5009, 0.3297, 0.0135], ["N", 0.6692, 0.6668, 0.0129], ["N", 0.833, 0.9986, 0.0133], ["N", 0.6673, 0.1667, 0.0133], ["N", 0.8331, 0.5, 0.0119], ["N", 0.0015, 0.8319, 0.0127], ["N", 0.0018, 0.3373, 0.0134], ["Ga", 0.1664, 0.6665, 0.0532], ["Ga", 0.3333, 0.9997, 0.0532], ["Ga", 0.1667, 0.1661, 0.0533], ["Ga", 0.3334, 0.5, 0.0541], ["Ga", 0.4996, 0.8335, 0.0538], ["Ga", 0.5001, 0.3325, 0.0536], ["Ga", 0.6677, 0.6663, 0.0534], ["Ga", 0.8338, 0.9981, 0.0545], ["Ga", 0.6645, 0.1669, 0.0542], ["Ga", 0.8334, 0.5002, 0.0526], ["Ga", 0.0003, 0.8327, 0.0531], ["Ga", 0.0027, 0.3366, 0.0543], ["N", 0.0, 0.5, 0.0671], ["N", 0.1667, 0.8333, 0.0671], ["N", 0.0, 0.0, 0.0671], ["N", 0.1667, 0.3333, 0.0671], ["N", 0.3333, 0.6667, 0.0671], ["N", 0.3333, 0.1667, 0.0671], ["N", 0.5, 0.5, 0.0671], ["N", 0.6667, 0.8333, 0.0671], ["N", 0.5, 0.0, 0.0671], ["N", 0.6667, 0.3333, 0.0671], ["N", 0.8333, 0.6667, 0.0671], ["N", 0.8333, 0.1667, 0.0671], ["Ga", 0.0, 0.5, 0.1076], ["Ga", 0.1667, 0.8333, 0.1076], ["Ga", 0.0, 0.0, 0.1076], ["Ga", 0.1667, 0.3333, 0.1076], ["Ga", 0.3333, 0.6667, 0.1076], ["Ga", 0.3333, 0.1667, 0.1076], ["Ga", 0.5, 0.5, 0.1076], ["Ga", 0.6667, 0.8333, 0.1076], ["Ga", 0.5, 0.0, 0.1076], ["Ga", 0.6667, 0.3333, 0.1076], ["Ga", 0.8333, 0.6667, 0.1076], ["Ga", 0.8333, 0.1667, 0.1076], ["N", 0.1667, 0.6667, 0.1208], ["N", 0.3333, 1.0, 0.1208], ["N", 0.1667, 0.1667, 0.1208], ["N", 0.3333, 0.5, 0.1208], ["N", 0.5, 0.8333, 0.1208], ["N", 0.5, 0.3333, 0.1208], ["N", 0.6667, 0.6667, 0.1208], ["N", 0.8333, 1.0, 0.1208], ["N", 0.6667, 0.1667, 0.1208], ["N", 0.8333, 0.5, 0.1208], ["N", 0.0, 0.8333, 0.1208], ["N", 1.0, 0.3333, 0.1208], ["Ga", 0.1667, 0.6667, 0.1614], ["Ga", 0.3333, 1.0, 0.1614], ["Ga", 0.1667, 0.1667, 0.1614], ["Ga", 0.3333, 0.5, 0.1614], ["Ga", 0.5, 0.8333, 0.1614], ["Ga", 0.5, 0.3333, 0.1614], ["Ga", 0.6667, 0.6667, 0.1614], ["Ga", 0.8333, 1.0, 0.1614], ["Ga", 0.6667, 0.1667, 0.1614], ["Ga", 0.8333, 0.5, 0.1614], ["Ga", 0.0, 0.8333, 0.1614], ["Ga", 1.0, 0.3333, 0.1614], ["N", 0.0, 0.5, 0.1746], ["N", 0.1667, 0.8333, 0.1746], ["N", 0.0, 0.0, 0.1746], ["N", 0.1667, 0.3333, 0.1746], ["N", 0.3333, 0.6667, 0.1746], ["N", 0.3333, 0.1667, 0.1746], ["N", 0.5, 0.5, 0.1746], ["N", 0.6667, 0.8333, 0.1746], ["N", 0.5, 0.0, 0.1746], ["N", 0.6667, 0.3333, 0.1746], ["N", 0.8333, 0.6667, 0.1746], ["N", 0.8333, 0.1667, 0.1746], ["Ga", 0.0, 0.5, 0.2152], ["Ga", 0.1667, 0.8333, 0.2152], ["Ga", 0.0, 0.0, 0.2152], ["Ga", 0.1667, 0.3333, 0.2152], ["Ga", 0.3333, 0.6667, 0.2152], ["Ga", 0.3333, 0.1667, 0.2152], ["Ga", 0.5, 0.5, 0.2152], ["Ga", 0.6667, 0.8333, 0.2152], ["Ga", 0.5, 0.0, 0.2152], ["Ga", 0.6667, 0.3333, 0.2152], ["Ga", 0.8333, 0.6667, 0.2152], ["Ga", 0.8333, 0.1667, 0.2152], ["N", 0.1667, 0.6667, 0.2284], ["N", 0.3333, 1.0, 0.2284], ["N", 0.1667, 0.1667, 0.2284], ["N", 0.3333, 0.5, 0.2284], ["N", 0.5, 0.8333, 0.2284], ["N", 0.5, 0.3333, 0.2284], ["N", 0.6667, 0.6667, 0.2284], ["N", 0.8333, 1.0, 0.2284], ["N", 0.6667, 0.1667, 0.2284], ["N", 0.8333, 0.5, 0.2284], ["N", 0.0, 0.8333, 0.2284], ["N", 1.0, 0.3333, 0.2284], ["H", 0.3333, 1.0, 0.2496], ["H", 0.1667, 0.1667, 0.2496], ["H", 0.3333, 0.5, 0.2496], ["H", 0.5, 0.8333, 0.2496], ["H", 0.6667, 0.6667, 0.2496], ["H", 0.6667, 0.1667, 0.2496], ["H", 0.8333, 0.5, 0.2496], ["H", 0.0, 0.8333, 0.2496], ["H", 1.0, 0.3333, 0.2496], ["O", 0.9515, 0.4997, 0.8513], ["Y", 0.7873, 0.9906, 0.7589], ["O", 0.3469, 0.6099, 0.6735], ["N", 0.9394, 0.1391, 0.8536], ["O", 0.5747, 0.4975, 0.9113], ["In", 0.583, 0.7315, 0.8207], ["O", 0.1136, 0.3688, 0.8975], ["In", 0.818, 0.9632, 0.9379], ["N", 0.6337, 0.4569, 0.8479], ["O", 0.1962, 0.3958, 0.824], ["In", 0.9958, 0.3188, 0.6392], ["O", 0.1331, 0.0607, 0.9059], ["O", 0.342, 0.6643, 0.9627], ["N", 0.9627, 0.3281, 0.6815], ["In", 0.8097, 0.8472, 0.641], ["In", 0.4128, 0.4226, 0.8391], ["Y", 0.6318, 0.5844, 0.7683], ["N", 0.667, 0.32, 0.9587], ["O", 0.9798, 0.4885, 0.7322], ["In", 0.9922, 0.6611, 0.7579], ["O", 0.3314, 0.1632, 0.9609], ["N", 0.9698, 0.5171, 0.7921], ["Y", 0.1704, 0.5284, 0.7053], ["Y", 0.3563, 0.8384, 0.9364], ["O", 0.7082, 0.2434, 0.7343], ["O", 0.1751, 0.3464, 0.6199], ["In", 0.1584, 0.1681, 0.9447], ["Y", 0.9174, 0.3198, 0.8773], ["In", 0.8258, 0.5005, 0.9388], ["O", 0.8192, 0.6822, 0.6205], ["Y", 0.3149, 0.7783, 0.6423], ["O", 0.2988, 0.236, 0.8595], ["Y", 0.0099, 0.2063, 0.812], ["O", 0.7063, 0.1893, 0.8585], ["In", 0.8031, 0.3565, 0.6979], ["O", 0.3682, 0.6525, 0.6167], ["O", 0.0793, 0.8233, 0.7276], ["O", 0.6595, 0.2885, 0.6188], ["Y", 0.0367, 0.8371, 0.9326], ["O", 0.6865, 0.9114, 0.6584], ["O", 0.9608, 0.8419, 0.6673], ["O", 0.5303, 0.4012, 0.738], ["O", 0.4448, 0.3924, 0.6745], ["O", 0.8016, 0.6558, 0.7992], ["O", 0.8259, 0.1575, 0.6195], ["O", 0.5233, 0.9411, 0.9001], ["Y", 0.5179, 0.205, 0.7546], ["Y", 0.5273, 0.6518, 0.9357], ["In", 0.4486, 0.819, 0.761], ["O", 0.4763, 0.1822, 0.9052], ["Y", 0.1557, 0.0336, 0.6453], ["O", 0.6112, 0.9291, 0.7325], ["Y", 0.7046, 0.6438, 0.8793], ["O", 0.8072, 0.5394, 0.6833], ["In", 0.357, 0.4873, 0.6425], ["O", 0.3529, 0.6532, 0.9117], ["O", 0.2259, 0.7096, 0.8452], ["O", 0.4498, 0.9186, 0.6746], ["O", 0.303, 0.1103, 0.7375], ["O", 0.9775, 0.9962, 0.6179], ["O", 0.6528, 0.8321, 0.9626], ["O", 0.8208, 0.1643, 0.7879], ["In", 0.7932, 0.4815, 0.8195], ["In", 0.9994, 0.1783, 0.7012], ["O", 0.9054, 0.6695, 0.9003], ["O", 0.6599, 0.3086, 0.7912], ["Y", 0.7324, 0.9766, 0.8725], ["O", 0.5184, 0.0052, 0.9609], ["O", 0.4605, 0.0046, 0.7807], ["O", 0.5699, 0.9005, 0.8375], ["O", 0.0046, 0.5031, 0.6218], ["In", 0.6201, 0.313, 0.8759], ["O", 0.7128, 0.8139, 0.9057], ["Y", 0.9632, 0.6478, 0.6492], ["O", 0.5093, 0.4772, 0.6198], ["Y", 0.9437, 0.8561, 0.8171], ["O", 0.8187, 0.1156, 0.9123], ["N", 0.943, 0.0025, 0.7272], ["O", 0.8538, 0.6792, 0.959], ["Y", 0.4009, 0.7576, 0.8726], ["N", 0.9881, 0.9808, 0.9592], ["O", 0.1488, 0.7037, 0.6767], ["In", 0.1017, 0.9969, 0.7533], ["O", 0.6689, 0.7047, 0.6996], ["O", 0.3113, 0.7157, 0.7925], ["O", 0.6309, 0.7911, 0.7782], ["O", 0.771, 0.8141, 0.846], ["O", 0.212, 0.8331, 0.9003], ["Y", 0.2748, 0.8926, 0.7033], ["O", 0.1527, 0.8257, 0.6222], ["In", 0.4991, 0.3331, 0.9407], ["Y", 0.6083, 0.1076, 0.8183], ["Y", 0.1647, 0.49, 0.9363], ["O", 0.1836, 0.8336, 0.9607], ["O", 0.0005, 0.5069, 0.9586], ["O", 0.6154, 0.244, 0.6746], ["Y", 0.2725, 0.8795, 0.8117], ["O", 0.292, 0.067, 0.6807], ["O", 0.9864, 0.0288, 0.7883], ["O", 0.4103, 0.0493, 0.8389], ["In", 0.8882, 0.7997, 0.7082], ["O", 0.3376, 0.1699, 0.6199], ["O", 0.1054, 0.8774, 0.846], ["Y", 0.5363, 0.7987, 0.6943], ["O", 0.4858, 0.6222, 0.8588], ["N", 0.1531, 0.3307, 0.9615], ["O", 0.4851, 0.5294, 0.8024], ["In", 0.0582, 0.6975, 0.8705], ["O", 0.1295, 0.1849, 0.6699], ["O", 0.4762, 0.9637, 0.6178], ["O", 0.1946, 0.3444, 0.7186], ["O", 0.8096, 0.6478, 0.7408], ["O", 0.1013, 0.8553, 0.7843], ["O", 0.3289, 0.7334, 0.7253], ["In", 0.2926, 0.2357, 0.7018], ["Y", 0.6337, 0.0877, 0.6472], ["In", 0.6208, 0.5006, 0.7011], ["O", 0.7855, 0.3604, 0.9054], ["In", 0.8533, 0.3458, 0.7653], ["O", 0.4884, 0.4884, 0.9642], ["Y", 0.2954, 0.0423, 0.8763], ["In", 0.1496, 0.5496, 0.8145], ["Y", 0.6419, 0.143, 0.9269], ["In", 0.1161, 0.2019, 0.8782], ["In", 0.5191, 0.3088, 0.6429]]}, "structure_after_r2scan": {"lattice_angstrom": [[9.567, 5.524, 0.0], [-9.567, 5.524, 0.0], [0.0, 0.0, 48.279]], "sites_fractional": [["Ga", 0.0004, 0.5019, 0.5834], ["Ga", 0.1648, 0.8339, 0.5835], ["Ga", 0.9993, 0.9998, 0.5805], ["Ga", 0.1684, 0.3338, 0.5815], ["Ga", 0.3356, 0.6607, 0.58], ["Ga", 0.3358, 0.1675, 0.582], ["Ga", 0.5003, 0.4944, 0.5817], ["Ga", 0.6627, 0.832, 0.5731], ["Ga", 0.4972, 0.9985, 0.581], ["Ga", 0.667, 0.3273, 0.582], ["Ga", 0.8315, 0.6688, 0.5828], ["Ga", 0.8304, 0.1652, 0.5819], ["N", 0.1682, 0.6673, 0.5692], ["N", 0.33, 0.9983, 0.5683], ["N", 0.1672, 0.1668, 0.5683], ["N", 0.3354, 0.4951, 0.5671], ["N", 0.4969, 0.832, 0.5663], ["N", 0.5026, 0.3311, 0.5677], ["N", 0.6645, 0.6645, 0.5679], ["N", 0.8319, 0.9997, 0.5674], ["N", 0.6656, 0.1618, 0.5672], ["N", 0.8329, 0.5012, 0.5695], ["N", 0.9991, 0.8319, 0.5682], ["N", 0.9993, 0.3336, 0.5691], ["Ga", 0.1661, 0.667, 0.5283], ["Ga", 0.3321, 0.9997, 0.528], ["Ga", 0.1678, 0.1675, 0.5278], ["Ga", 0.3336, 0.4988, 0.5272], ["Ga", 0.4977, 0.8336, 0.5261], ["Ga", 0.5003, 0.3324, 0.5277], ["Ga", 0.6665, 0.664, 0.5268], ["Ga", 0.8352, 0.0024, 0.5265], ["Ga", 0.6665, 0.1662, 0.5275], ["Ga", 0.8334, 0.4999, 0.5285], ["Ga", 0.0005, 0.8328, 0.5279], ["Ga", 0.0003, 0.3341, 0.5282], ["N", 0.0, 0.5, 0.5141], ["N", 0.1667, 0.8333, 0.5141], ["N", 0.0, 0.0, 0.5141], ["N", 0.1667, 0.3333, 0.5141], ["N", 0.3333, 0.6667, 0.5141], ["N", 0.3333, 0.1667, 0.5141], ["N", 0.5, 0.5, 0.5141], ["N", 0.6667, 0.8333, 0.5141], ["N", 0.5, 0.0, 0.5141], ["N", 0.6667, 0.3333, 0.5141], ["N", 0.8333, 0.6667, 0.5141], ["N", 0.8333, 0.1667, 0.5141], ["Ga", 0.0, 0.5, 0.4736], ["Ga", 0.1667, 0.8333, 0.4736], ["Ga", 0.0, 0.0, 0.4736], ["Ga", 0.1667, 0.3333, 0.4736], ["Ga", 0.3333, 0.6667, 0.4736], ["Ga", 0.3333, 0.1667, 0.4736], ["Ga", 0.5, 0.5, 0.4736], ["Ga", 0.6667, 0.8333, 0.4736], ["Ga", 0.5, 0.0, 0.4736], ["Ga", 0.6667, 0.3333, 0.4736], ["Ga", 0.8333, 0.6667, 0.4736], ["Ga", 0.8333, 0.1667, 0.4736], ["N", 0.1667, 0.6667, 0.4603], ["N", 0.3333, 1.0, 0.4603], ["N", 0.1667, 0.1667, 0.4603], ["N", 0.3333, 0.5, 0.4603], ["N", 0.5, 0.8333, 0.4603], ["N", 0.5, 0.3333, 0.4603], ["N", 0.6667, 0.6667, 0.4603], ["N", 0.8333, 1.0, 0.4603], ["N", 0.6667, 0.1667, 0.4603], ["N", 0.8333, 0.5, 0.4603], ["N", 0.0, 0.8333, 0.4603], ["N", 1.0, 0.3333, 0.4603], ["Ga", 0.1667, 0.6667, 0.4198], ["Ga", 0.3333, 1.0, 0.4198], ["Ga", 0.1667, 0.1667, 0.4198], ["Ga", 0.3333, 0.5, 0.4198], ["Ga", 0.5, 0.8333, 0.4198], ["Ga", 0.5, 0.3333, 0.4198], ["Ga", 0.6667, 0.6667, 0.4198], ["Ga", 0.8333, 1.0, 0.4198], ["Ga", 0.6667, 0.1667, 0.4198], ["Ga", 0.8333, 0.5, 0.4198], ["Ga", 0.0, 0.8333, 0.4198], ["Ga", 1.0, 0.3333, 0.4198], ["N", 0.0, 0.5, 0.4065], ["N", 0.1667, 0.8333, 0.4065], ["N", 0.0, 0.0, 0.4065], ["N", 0.1667, 0.3333, 0.4065], ["N", 0.3333, 0.6667, 0.4065], ["N", 0.3333, 0.1667, 0.4065], ["N", 0.5, 0.5, 0.4065], ["N", 0.6667, 0.8333, 0.4065], ["N", 0.5, 0.0, 0.4065], ["N", 0.6667, 0.3333, 0.4065], ["N", 0.8333, 0.6667, 0.4065], ["N", 0.8333, 0.1667, 0.4065], ["Ga", 0.0, 0.5, 0.366], ["Ga", 0.1667, 0.8333, 0.366], ["Ga", 0.0, 0.0, 0.366], ["Ga", 0.1667, 0.3333, 0.366], ["Ga", 0.3333, 0.6667, 0.366], ["Ga", 0.3333, 0.1667, 0.366], ["Ga", 0.5, 0.5, 0.366], ["Ga", 0.6667, 0.8333, 0.366], ["Ga", 0.5, 0.0, 0.366], ["Ga", 0.6667, 0.3333, 0.366], ["Ga", 0.8333, 0.6667, 0.366], ["Ga", 0.8333, 0.1667, 0.366], ["N", 0.1667, 0.6667, 0.3527], ["N", 0.3333, 1.0, 0.3527], ["N", 0.1667, 0.1667, 0.3527], ["N", 0.3333, 0.5, 0.3527], ["N", 0.5, 0.8333, 0.3527], ["N", 0.5, 0.3333, 0.3527], ["N", 0.6667, 0.6667, 0.3527], ["N", 0.8333, 1.0, 0.3527], ["N", 0.6667, 0.1667, 0.3527], ["N", 0.8333, 0.5, 0.3527], ["N", 0.0, 0.8333, 0.3527], ["N", 1.0, 0.3333, 0.3527], ["H", 0.3333, 1.0, 0.3316], ["H", 0.1667, 0.1667, 0.3316], ["H", 0.3333, 0.5, 0.3316], ["H", 0.5, 0.8333, 0.3316], ["H", 0.6667, 0.6667, 0.3316], ["H", 0.6667, 0.1667, 0.3316], ["H", 0.8333, 0.5, 0.3316], ["H", 0.0, 0.8333, 0.3316], ["H", 1.0, 0.3333, 0.3316], ["Ga", 0.9995, 0.5041, 0.9982], ["Ga", 0.1697, 0.8348, 0.9991], ["Ga", 0.9982, 0.9987, 0.9984], ["Ga", 0.1708, 0.3365, 0.9993], ["Ga", 0.3343, 0.6669, 0.0004], ["Ga", 0.3339, 0.1674, 0.9995], ["Ga", 0.4991, 0.4999, 0.0018], ["Ga", 0.6626, 0.8325, 0.0008], ["Ga", 0.5029, 0.0022, 0.9986], ["Ga", 0.6664, 0.3352, 0.9975], ["Ga", 0.8359, 0.6707, 0.9982], ["Ga", 0.8357, 0.1705, 0.0075], ["N", 0.1661, 0.6668, 0.0128], ["N", 0.3365, 0.0019, 0.0126], ["N", 0.1652, 0.1653, 0.0128], ["N", 0.3337, 0.5019, 0.0145], ["N", 0.4991, 0.836, 0.0137], ["N", 0.5005, 0.3321, 0.0134], ["N", 0.6701, 0.6693, 0.0132], ["N", 0.8328, 0.0004, 0.0133], ["N", 0.6671, 0.169, 0.0132], ["N", 0.8331, 0.5021, 0.0122], ["N", 0.0023, 0.8352, 0.0127], ["N", 0.0023, 0.339, 0.0132], ["Ga", 0.1665, 0.6668, 0.0532], ["Ga", 0.3335, 0.0002, 0.0531], ["Ga", 0.1667, 0.1664, 0.0531], ["Ga", 0.3334, 0.5005, 0.054], ["Ga", 0.4993, 0.8337, 0.0537], ["Ga", 0.5, 0.3327, 0.0535], ["Ga", 0.6678, 0.6667, 0.0535], ["Ga", 0.8337, 0.9983, 0.0544], ["Ga", 0.6642, 0.167, 0.0541], ["Ga", 0.8332, 0.5005, 0.0527], ["Ga", 0.0004, 0.8332, 0.053], ["Ga", 0.0029, 0.3368, 0.0542], ["N", 0.0, 0.5, 0.0671], ["N", 0.1667, 0.8333, 0.0671], ["N", 0.0, 0.0, 0.0671], ["N", 0.1667, 0.3333, 0.0671], ["N", 0.3333, 0.6667, 0.0671], ["N", 0.3333, 0.1667, 0.0671], ["N", 0.5, 0.5, 0.0671], ["N", 0.6667, 0.8333, 0.0671], ["N", 0.5, 0.0, 0.0671], ["N", 0.6667, 0.3333, 0.0671], ["N", 0.8333, 0.6667, 0.0671], ["N", 0.8333, 0.1667, 0.0671], ["Ga", 0.0, 0.5, 0.1076], ["Ga", 0.1667, 0.8333, 0.1076], ["Ga", 0.0, 0.0, 0.1076], ["Ga", 0.1667, 0.3333, 0.1076], ["Ga", 0.3333, 0.6667, 0.1076], ["Ga", 0.3333, 0.1667, 0.1076], ["Ga", 0.5, 0.5, 0.1076], ["Ga", 0.6667, 0.8333, 0.1076], ["Ga", 0.5, 0.0, 0.1076], ["Ga", 0.6667, 0.3333, 0.1076], ["Ga", 0.8333, 0.6667, 0.1076], ["Ga", 0.8333, 0.1667, 0.1076], ["N", 0.1667, 0.6667, 0.1208], ["N", 0.3333, 1.0, 0.1208], ["N", 0.1667, 0.1667, 0.1208], ["N", 0.3333, 0.5, 0.1208], ["N", 0.5, 0.8333, 0.1208], ["N", 0.5, 0.3333, 0.1208], ["N", 0.6667, 0.6667, 0.1208], ["N", 0.8333, 1.0, 0.1208], ["N", 0.6667, 0.1667, 0.1208], ["N", 0.8333, 0.5, 0.1208], ["N", 0.0, 0.8333, 0.1208], ["N", 1.0, 0.3333, 0.1208], ["Ga", 0.1667, 0.6667, 0.1614], ["Ga", 0.3333, 1.0, 0.1614], ["Ga", 0.1667, 0.1667, 0.1614], ["Ga", 0.3333, 0.5, 0.1614], ["Ga", 0.5, 0.8333, 0.1614], ["Ga", 0.5, 0.3333, 0.1614], ["Ga", 0.6667, 0.6667, 0.1614], ["Ga", 0.8333, 1.0, 0.1614], ["Ga", 0.6667, 0.1667, 0.1614], ["Ga", 0.8333, 0.5, 0.1614], ["Ga", 0.0, 0.8333, 0.1614], ["Ga", 1.0, 0.3333, 0.1614], ["N", 0.0, 0.5, 0.1746], ["N", 0.1667, 0.8333, 0.1746], ["N", 0.0, 0.0, 0.1746], ["N", 0.1667, 0.3333, 0.1746], ["N", 0.3333, 0.6667, 0.1746], ["N", 0.3333, 0.1667, 0.1746], ["N", 0.5, 0.5, 0.1746], ["N", 0.6667, 0.8333, 0.1746], ["N", 0.5, 0.0, 0.1746], ["N", 0.6667, 0.3333, 0.1746], ["N", 0.8333, 0.6667, 0.1746], ["N", 0.8333, 0.1667, 0.1746], ["Ga", 0.0, 0.5, 0.2152], ["Ga", 0.1667, 0.8333, 0.2152], ["Ga", 0.0, 0.0, 0.2152], ["Ga", 0.1667, 0.3333, 0.2152], ["Ga", 0.3333, 0.6667, 0.2152], ["Ga", 0.3333, 0.1667, 0.2152], ["Ga", 0.5, 0.5, 0.2152], ["Ga", 0.6667, 0.8333, 0.2152], ["Ga", 0.5, 0.0, 0.2152], ["Ga", 0.6667, 0.3333, 0.2152], ["Ga", 0.8333, 0.6667, 0.2152], ["Ga", 0.8333, 0.1667, 0.2152], ["N", 0.1667, 0.6667, 0.2284], ["N", 0.3333, 1.0, 0.2284], ["N", 0.1667, 0.1667, 0.2284], ["N", 0.3333, 0.5, 0.2284], ["N", 0.5, 0.8333, 0.2284], ["N", 0.5, 0.3333, 0.2284], ["N", 0.6667, 0.6667, 0.2284], ["N", 0.8333, 1.0, 0.2284], ["N", 0.6667, 0.1667, 0.2284], ["N", 0.8333, 0.5, 0.2284], ["N", 0.0, 0.8333, 0.2284], ["N", 1.0, 0.3333, 0.2284], ["H", 0.3333, 1.0, 0.2496], ["H", 0.1667, 0.1667, 0.2496], ["H", 0.3333, 0.5, 0.2496], ["H", 0.5, 0.8333, 0.2496], ["H", 0.6667, 0.6667, 0.2496], ["H", 0.6667, 0.1667, 0.2496], ["H", 0.8333, 0.5, 0.2496], ["H", 0.0, 0.8333, 0.2496], ["H", 1.0, 0.3333, 0.2496], ["O", 0.966, 0.5202, 0.8517], ["Y", 0.7831, 0.0141, 0.7578], ["O", 0.3524, 0.6192, 0.6736], ["N", 0.9419, 0.1534, 0.8519], ["O", 0.5718, 0.5059, 0.9113], ["In", 0.6103, 0.7436, 0.8201], ["O", 0.1117, 0.3769, 0.8972], ["In", 0.8136, 0.9678, 0.9379], ["N", 0.6336, 0.4713, 0.8481], ["O", 0.1974, 0.4224, 0.8238], ["In", 0.9969, 0.3252, 0.6393], ["O", 0.1354, 0.0778, 0.9048], ["O", 0.3407, 0.6709, 0.9623], ["N", 0.9644, 0.3373, 0.6816], ["In", 0.8179, 0.8594, 0.6408], ["In", 0.4162, 0.438, 0.8367], ["Y", 0.6347, 0.6143, 0.7635], ["N", 0.6666, 0.3261, 0.9586], ["O", 0.9932, 0.503, 0.7335], ["In", 0.0238, 0.6862, 0.7593], ["O", 0.3303, 0.1706, 0.9606], ["N", 0.9602, 0.5396, 0.7934], ["Y", 0.1742, 0.5357, 0.7058], ["Y", 0.3558, 0.8462, 0.9355], ["O", 0.7145, 0.259, 0.7348], ["O", 0.176, 0.3535, 0.6199], ["In", 0.1573, 0.1765, 0.9438], ["Y", 0.92, 0.3357, 0.8767], ["In", 0.8271, 0.5061, 0.9392], ["O", 0.8233, 0.6905, 0.6207], ["Y", 0.3202, 0.7858, 0.6423], ["O", 0.2992, 0.2495, 0.857], ["Y", 0.0158, 0.2311, 0.8108], ["O", 0.7083, 0.1998, 0.859], ["In", 0.8101, 0.3721, 0.6988], ["O", 0.3699, 0.658, 0.6167], ["O", 0.0943, 0.8448, 0.7285], ["O", 0.6589, 0.29, 0.6188], ["Y", 0.0371, 0.8451, 0.9333], ["O", 0.6926, 0.9144, 0.6605], ["O", 0.9596, 0.8479, 0.6688], ["O", 0.5398, 0.4155, 0.7375], ["O", 0.4452, 0.4003, 0.6741], ["O", 0.7825, 0.6921, 0.8017], ["O", 0.8273, 0.1591, 0.62], ["O", 0.5208, 0.9518, 0.8993], ["Y", 0.5212, 0.2206, 0.7553], ["Y", 0.5212, 0.6568, 0.9356], ["In", 0.444, 0.8314, 0.7621], ["O", 0.4769, 0.1956, 0.9047], ["Y", 0.1592, 0.0389, 0.6466], ["O", 0.6041, 0.9487, 0.732], ["Y", 0.707, 0.6556, 0.8804], ["O", 0.815, 0.5595, 0.6855], ["In", 0.3583, 0.4941, 0.6424], ["O", 0.3488, 0.6628, 0.9106], ["O", 0.2374, 0.7363, 0.845], ["O", 0.4559, 0.9276, 0.6745], ["O", 0.3048, 0.1363, 0.7397], ["O", 0.9863, 0.0042, 0.618], ["O", 0.6523, 0.8334, 0.963], ["O", 0.8239, 0.1866, 0.788], ["In", 0.7825, 0.5082, 0.8176], ["In", 0.9995, 0.1855, 0.7011], ["O", 0.9072, 0.6818, 0.9005], ["O", 0.6571, 0.3221, 0.7917], ["Y", 0.7369, 0.9911, 0.8724], ["O", 0.5204, 0.0106, 0.9604], ["O", 0.4638, 0.0199, 0.7813], ["O", 0.5794, 0.9114, 0.8363], ["O", 0.0033, 0.5081, 0.6221], ["In", 0.6198, 0.3228, 0.8749], ["O", 0.7024, 0.8205, 0.9059], ["Y", 0.9671, 0.6567, 0.6495], ["O", 0.5095, 0.4802, 0.6197], ["Y", 0.9515, 0.8873, 0.8184], ["O", 0.8182, 0.124, 0.9128], ["N", 0.9382, 0.0098, 0.7272], ["O", 0.8585, 0.685, 0.9596], ["Y", 0.41, 0.7682, 0.8712], ["N", 0.9873, 0.9904, 0.9589], ["O", 0.1535, 0.7145, 0.6766], ["In", 0.1012, 0.0146, 0.7537], ["O", 0.657, 0.7037, 0.7118], ["O", 0.2685, 0.7272, 0.7871], ["O", 0.6248, 0.8155, 0.7776], ["O", 0.7842, 0.8349, 0.8493], ["O", 0.2102, 0.8504, 0.9014], ["Y", 0.2816, 0.9, 0.7033], ["O", 0.1551, 0.8304, 0.6224], ["In", 0.4993, 0.3408, 0.9407], ["Y", 0.614, 0.1199, 0.8184], ["Y", 0.1624, 0.4965, 0.936], ["O", 0.1843, 0.8392, 0.9609], ["O", 0.9999, 0.5095, 0.9593], ["O", 0.6244, 0.2609, 0.6745], ["Y", 0.2746, 0.9025, 0.812], ["O", 0.2993, 0.0782, 0.6818], ["O", 0.9877, 0.0521, 0.7878], ["O", 0.4185, 0.0703, 0.8393], ["In", 0.8916, 0.803, 0.7105], ["O", 0.3373, 0.1709, 0.6201], ["O", 0.1109, 0.8962, 0.8464], ["Y", 0.5397, 0.8075, 0.6959], ["O", 0.495, 0.6349, 0.8573], ["N", 0.1646, 0.3442, 0.9612], ["O", 0.4907, 0.5429, 0.7997], ["In", 0.0642, 0.7165, 0.871], ["O", 0.1315, 0.1912, 0.6703], ["O", 0.4841, 0.9691, 0.6181], ["O", 0.1946, 0.3514, 0.719], ["O", 0.8331, 0.6659, 0.7453], ["O", 0.1023, 0.8808, 0.7858], ["O", 0.3332, 0.7404, 0.7249], ["In", 0.2955, 0.2458, 0.7027], ["Y", 0.6382, 0.0955, 0.648], ["In", 0.6187, 0.5074, 0.6998], ["O", 0.7855, 0.372, 0.9048], ["In", 0.8522, 0.3691, 0.7664], ["O", 0.4961, 0.4992, 0.9644], ["Y", 0.2975, 0.057, 0.8765], ["In", 0.1382, 0.5692, 0.8164], ["Y", 0.6401, 0.1511, 0.9261], ["In", 0.1188, 0.2166, 0.8765], ["In", 0.5186, 0.3124, 0.6427]]}, "definitions": "The barrier for holes is the channel's valence edge less the insulator's, and that for electrons is the insulator's conduction edge less the channel's. By our own rule, the glass's valence edge passes over one filled level for every 20 anions, which in oxides usually puts it 0.2 to 0.7 eV under the highest, and with nitrogen can put it further. Its conduction edge passes over up to as many empty levels that are spread over fewer than ten atoms.", "run_times": ["r²SCAN and HSE06 on the channel's crystal (4 atoms): 11 s on 16 vCPUs (Intel Xeon).", "melt, quench and vibrations of the glass with PET-MAD, 6 runs (107 atoms): 1,765 to 1,894 s each on 4 vCPUs (AMD EPYC).", "r²SCAN relaxation of the glass in the DFT code, 6 runs (107 atoms): 150 to 512 s each on 16 vCPUs (AMD EPYC, Intel Xeon).", "levels of the glass in the DFT code, once with HSE06 and twice with dielectric-dependent PBE0, 6 runs (107 atoms): 291 to 744 s each on 16 vCPUs (AMD EPYC, Intel Xeon).", "melt and quench of the insulator on the channel with PET-MAD, 10 runs (293 atoms): 664 to 1,502 s each on 16 vCPUs (AMD EPYC, Intel Xeon).", "r²SCAN relaxation of the stack in the DFT code, 10 runs (383 atoms): 499 to 1,535 s each on 16 vCPUs (Intel Xeon)."]}